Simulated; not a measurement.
{"formula": "ZrPtAu", "space_group": "Cmcm", "property": "optical response and colour of a metal", "method": {"name": "r²SCAN", "program": "dft", "known_error": "In our tests on 21 metals, its reflectance near 633 nm missed the measured one by 4 percentage points in the median, but by 19 to 28 in copper, TiN and AuAl₂, and in an earlier test by 38 in VN."}, "notes": ["The spectrum is that of independent particles, without local fields or spin–orbit coupling. The free electrons' damping isn't calculated, but taken as 0.1 eV. The transitions between bands are smeared by 0.1 eV, and their lifetimes, which would smooth peaks and dips, are left out.", "A reflectance is a flat surface's at normal incidence, and the colour is that of its mirror reflection in daylight. They and ε are means over polarisations. The film is free-standing and has that mean ε, and the sunlight is AM1.5G. The sphere is far smaller than the wavelength, and a value for a range is a mean over photon energy. The dip is the lowest clear local minimum from 390 to 750 nm, and its place is only rough.", "r²SCAN puts the filled d bands of Au too high, so any transitions from them begin too low, in a true metal by some tenths of an eV.", "The lowest plasmon is taken as the first energy at which ε₁ rises through zero with an ε₂ under 2, or under 5 if that zero is sharp. The strongest peak of energy loss can lie far higher. Over 8 eV ε₁ often grazes zero, so the plasmon can be many eV wide, and another zero could have counted. Its energy hasn't been tested against measurement."], "values": {"unscreened_plasma_energy_of_free_electrons_eV": 4.53, "least_unscreened_plasma_energy_over_polarisations_eV": 4.33, "polarisation_of_plasmon_and_onset": "none, as they are those of the mean ε", "lowest_plasmon_eV": 12.14, "interband_onset_eV": null, "reflectance_percent": {"450 nm": 47, "550 nm": 45, "633 nm": 41, "650 nm": 40}, "permittivity_at_633_nm": {"ε1": 14, "ε2": 12}, "dip_in_reflectance": {"wavelength_nm": 680, "reflectance_percent": 40}, "interband_ε2": {"0.5 eV": 2.7, "0.75 eV": 1.7, "1 eV": 4.3, "1.25 eV": 8.5, "1.5 eV": 14, "2 eV": 12, "3 eV": 15, "5 eV": 16}, "colour_CIELAB": {"L*": 73, "a*": -3, "b*": -3, "C*": 4}, "sunlight_absorbed_by_an_opaque_piece_percent": 54, "daylight_through_a_10_nm_film_percent": 26, "width_of_hyperbolic_range_eV": 0.0, "absorption_of_a_small_sphere_in_water_um2_per_um3": {"400 to 700 nm": 9.0, "700 to 1350 nm": 5.6}, "mean_interband_ε2_from_800_to_2500_nm": 5.9}, "structure": {"cell": {"a": 4.985, "b": 8.701, "c": 4.992}, "sites": [["Zr", "4c", 0, 0.2425, 0.25], ["Pt", "4c", 0, 0.9028, 0.25], ["Au", "4c", 0, 0.5762, 0.25]], "relaxed_in": "r²SCAN", "starting_structure": "a calculated one from the Alexandria database"}, "ground_state": {"method": "r²SCAN", "program": "dft", "energy_above_hull_meV_per_atom": 0, "magnetic_order": "none"}, "notes_on_the_results": {"notes": ["The free electrons' plasma energy is 4.53 eV (4.6 along a, 4.3 along b and 4.7 along c). The mean ε₁ first rises through zero at 0.93 eV, but with an ε₂ of 5.9 that is too damped to count as a plasmon. The lowest zero that is sharp, or has little loss, is the plasmon at 12.14 eV.", "Up to 8 eV, the mean ε₂ of the transitions between bands has local peaks of 15 at 1.6 eV, 19 at 2.6 eV and 21 at 4.2 eV. It is already over 1 at 0.3 eV, the lowest energy that is looked at, so no onset is given. A clear window, in which it stays under 1 just above the plasmon, is looked for only where the plasmon lies under 5 eV.", "At 633 nm, depending on the polarisation, it reflects 40% along a, 44% along b and 39% along c, a contrast of 4 points by the unrounded values.", "Between 0.5 and 5 eV, a small sphere of it in water absorbs with its most prominent peak at 0.90 eV, where its cross-section for each volume is 14 μm² per μm³ and ε is −3.3 + 5.7i for the polarisation that absorbs most. By 5 eV that cross-section has risen further, to 34. The sphere's plasmon needs ε₁ near −3.5 and a small ε₂.", "From 4.43 eV to 4.75 eV, ε₁ is negative for one polarisation and positive for another, and that is the widest of several such stretches. But to count as hyperbolic it has to be larger in size than ε₂ in both, and no such range is 0.05 eV wide. Within that stretch it comes nearest at 4.57 eV, where ε is −3.8 + 21i along a, 3.1 + 17i along b and −0.78 + 22i along c."]}, "run_times": {"this_property": ["r²SCAN single point with independent-particle optics (6 atoms, 560 k-points, 280-point k-mesh for the optics, 103 bands, k·p interpolation between the k-points): 56 s on 4 vCPUs (AMD EPYC)."]}}